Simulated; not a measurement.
{"material": "anatase TiO₂ with 1 Zr for Ti in 8 formula units, as a (101) film at 0% biaxial strain", "wanted": "its permittivity, soft modes and gap, as a capacitor's dielectric", "series": ["anatase TiO₂ with 1 Zr for Ti in 8 formula units, as a (hkl) film at 0% biaxial strain: the film's plane changes", "anatase TiO₂ with 1 Zr for Ti in 8 formula units, as a (101) film under biaxial strain: the strain changes", "anatase TiO₂ with 1 M for Ti in 8 formula units, as a (101) film at 0% biaxial strain: M changes"], "method": "Plane-wave PAW DFT in VASP 6.6.1 (a patched build, r10), at 0 K and without spin, in a neutral periodic cell, Ti₇ZrO₁₆. It has a cutoff of 600 eV, mostly the GW potentials, a correction for Pulay stress, and 8 k-points, moved a quarter of a step off Γ. The learned potential PET-MAD searched for distortions from 33 shaken starts, and PBEsol relaxed its lowest minimum. Each functional relaxed the atoms and the lattice itself, and went on downhill wherever a vibration at Γ was unstable, alone or with a strain, whose stiffness was taken from the learned potential. So only distortions with this cell's period were tried. The film is a bulk cell with no surfaces, which can stretch and shear out of its plane. Its strain is counted from the stress-free cell's lattice in the same functional, with the shear that its dopants' order gives it, and is positive in tension. Force constants are by central differences: along all 69 directions in PBEsol, and along the soft and polar ones (16 in r²SCAN+rVV10 and 16 in the LDA) in the others, with PBEsol's between the rest. Optical permittivities and Born charges are by perturbation theory, which VASP doesn't have for meta-GGAs. So each permittivity that is labelled r²SCAN+rVV10 has that functional's structure and forces, but PBEsol's optical part and Born charges on that structure. For fields of 1 MV/cm, the atoms are relaxed at fixed strain under the field's forces on their zero-field Born charges, with the symmetry that the field leaves. Gaps are on a finer mesh through Γ. A hybrid's is for the r²SCAN+rVV10 structure, as PBEsol's gap there plus the hybrid's change from it on a coarse mesh. The dielectric-dependent hybrid is PBE0 with its share of exact exchange set to 1 over PBEsol's mean optical permittivity there.", "definitions": "Permittivities are relative and at fixed strain, for one domain with classical ions at 0 K, and have no part from moving walls, hopping defects or carriers. a, b and c are the conventional axes of the ideal anatase structure, as this cell deforms them. Where it shears them, values along a, b and c are along the three perpendicular directions that lie nearest to them. A mean is a third of the trace. A numerical range is for every force constant being 0.1 eV/Å² stiffer or softer, and a permittivity is given as over a value where a direction that carries a dipole is too flat to resolve. The permittivity between two fields is the change in electric displacement over the change in field, each applied to the relaxed cell. An axis's soft mode is the lowest transverse vibration that gives at least a tenth of the ions' permittivity along it, or else the one that gives most. Where several give about a tenth, a slight change in the forces can change which that is. Even with no strain, a film's plane can split equal vibrations, and so their share. A negative frequency is an imaginary one. A polar distortion is one that allows a polarisation which the ions on their ideal sites wouldn't, and may be only a dopant's off-centring. Shifts are from the nearest ideal sites, less the anions' mean shift. Their polarisation has no part from the electrons, and includes that of the atoms that move around a dopant or vacancy, which isn't ferroelectricity. Space groups hold within 0.012 Å, and coordinations are Hoppe's effective ones. A cell's framework is the bonds of the cations on Ti's sites, up to 1.3 times each one's mean length. The cell counts as its phase while it keeps most of the ideal framework's bonds, gains few others, and keeps roughly its shape, so it may be tilted, distorted, or rebuilt around a dopant.", "known_errors": ["Against measurements, where the first method is judged by marks that were set beforehand. In these checks alone, a cell with any polar distortion counts as having a 1/ε of 0, since none of the measured crystals is ferroelectric.", "1/ε of rutile, anatase, SnO₂ and GeO₂ at room temperature, in r²SCAN+rVV10, PBEsol and the LDA: 7 values are off by a mean 27%, 31% and 21%, or with signs −23%, −31% and −19% (mark 20%). That misses.", "1/ε of rutile, titanates and BaZrO₃ under 50 K, in r²SCAN+rVV10, PBEsol and the LDA: 6 values are off by a mean 32%, 49% and 31%, or with signs −27%, −49% and −2.7% (mark 20%). That misses.", "1/ε between undoped oxides or their axes, in r²SCAN+rVV10, PBEsol and the LDA: 20 changes are off by 23%, 24% and 26% of their mean size (mark 50%); the sign is right in 20, 20 and 20 of 20 (mark 80%). That passes. Scored again afterwards, with each polar cell's own permittivity: 20 changes are off by 24%, 26% and 26% of their mean size; the sign is right in 20, 19 and 20 of 20.", "1/ε with doping or alloying, in rutile, perovskites and MgO, where Al in rutile has only a sign, in r²SCAN+rVV10, PBEsol and the LDA: 7 changes are off by 132%, 122% and 136% of their mean size (mark 50%); the sign is right in 8, 5 and 7 of 10 (mark 80%). That misses. Scored again afterwards, with each polar cell's own permittivity: 7 changes are off by 62%, 72% and 63% of their mean size; the sign is right in 8, 6 and 7 of 10.", "Anatase's soft mode under strain, with no measurement on strained rutile, in r²SCAN+rVV10, PBEsol and the LDA: 3 changes are off by 113%, 121% and 62% of their mean size (mark 50%); the sign is right in 3, 3 and 3 of 3 (mark 100%). That misses.", "SrTiO₃'s permittivity between ±1 MV/cm at room temperature, from a fit that is probably extrapolated, and which of two directions in rutile a field lowers more, in r²SCAN+rVV10, PBEsol and the LDA: 1 value is off by 39%, 54% and 17%, or with signs 39%, 54% and 17% (mark 30%); the sign is right in 1, 1 and 1 of 1 (mark 100%). That misses.", "Undoped oxides' soft modes at room temperature, in r²SCAN+rVV10, PBEsol and the LDA: 11 values are off by a mean 17%, 27% and 15%, or with signs −14%, −27% and −9% (mark 15%). That misses.", "Lattice constants from rutile to RuO₂, IrO₂ and SnO₂, in r²SCAN+rVV10, PBEsol and the LDA: 6 changes are off by 10%, 17% and 16% of their mean size (mark 20%); the sign is right in 6, 6 and 6 of 6 (mark 100%). That passes.", "Undoped oxides' lattice constants at room temperature, in r²SCAN+rVV10, PBEsol and the LDA: 12 values are off by a mean 0.2%, 0.3% and 1.2%, or with signs −0.2%, −0.3% and −1.2% (mark 0.5%). That passes.", "Undoped oxides' optical permittivity, which for the first method is PBEsol's on its structure, in r²SCAN+rVV10, PBEsol and the LDA: 7 values are off by a mean 15%, 16% and 15%, or with signs 15%, 16% and 15% (mark 10%). That misses.", "Undoped oxides' gaps, mostly optical ones, in HSE06, the dielectric-dependent hybrid, r²SCAN+rVV10, PBEsol and the LDA: 18 values are off by a mean 8%, 6%, 29%, 42% and 40%, or with signs −2.6%, 3.0%, −29%, −42% and −40% (mark 10%); 11 changes are off by 38%, 20%, 38%, 48% and 43% of their mean size (mark 50%); the sign is right in 10, 11, 10, 9 and 10 of 11 (mark 80%). That passes.", "A ferroelectric cell's permittivity is that of one frozen domain. So a dopant or strain that makes it more polar can lower it here, and yet raise it at room temperature, by bringing the Curie point nearer. No such permittivity has a check against measurements.", "A finer k-mesh moved a soft mode's force constant by up to 0.1 eV/Å² in rutile, anatase and SrTiO₃, which is about 3% of a permittivity of 100, and 30% of one of 1,000. Equivalent axes can differ by as much. Four cases were repeated whole on finer meshes, which moved their gaps by under 1%.", "In the first 63 repeats in Quantum ESPRESSO, with other potentials, PBEsol's 1/ε differed by a median 3%. Soft crystals differed more: KTaO₃'s permittivity was about 330 here and 2,500 there, and BaO's 109 and 75.", "A doped cell is one arrangement, and not an average over them. So the arrangement, and the cell's shape, can decide the sign of a change, and of a trend with the share.", "The learned potential slightly favours polar forms. Of the first 135 cells that were searched again from another seed, two ended lower, by 1 and 4 meV per formula unit. "], "static_permittivity_normal_to_the_film": {"r²SCAN+rVV10": 71.9, "PBEsol": 85.2, "LDA": 58.1}, "static_permittivity_along_a_b_c": {"r²SCAN+rVV10": [79.0, 79.1, 25.8], "PBEsol": [93.9, 94.0, 27.2], "LDA": [63.2, 63.0, 25.1]}, "mean_static_permittivity": {"r²SCAN+rVV10": 61.3, "PBEsol": 71.7, "LDA": 50.4}, "optical_permittivity_along_a_b_c": {"PBEsol on the r²SCAN+rVV10 structure": [6.56, 6.56, 5.95], "PBEsol": [6.55, 6.55, 5.94], "LDA": [6.58, 6.58, 5.95]}, "normal to the film": {"static_permittivity's_numerical_range": {"r²SCAN+rVV10": [69.4, 74.8], "PBEsol": [81.2, 89.9], "LDA": [56.9, 59.5]}, "permittivity_between_fields_of_±1_MV_per_cm": {"r²SCAN+rVV10": 66.6, "PBEsol": 74.0, "LDA": 56.8}, "polarisation_gained_in_each_field_uC_per_cm2": {"r²SCAN+rVV10": [5.96, 5.65], "PBEsol": [6.63, 6.29], "LDA": [5.02, 4.86]}, "energy_stored_in_each_field_J_per_cm3": {"r²SCAN+rVV10": [2.87, 2.68], "PBEsol": [3.11, 2.92], "LDA": [2.48, 2.38]}}, "soft_mode_along_a_b_c_per_cm": {"r²SCAN+rVV10": [99, 99, 306], "PBEsol": [88, 87, 295], "LDA": [108, 110, 309]}, "its_share_of_the_ions'_permittivity": {"r²SCAN+rVV10": [0.32, 0.32, 0.45], "PBEsol": [0.36, 0.36, 0.46], "LDA": [0.18, 0.19, 0.42]}, "the_cell's_lowest_and_highest_optical_vibration_per_cm": {"PBEsol": [56, 830]}, "gap_eV": {"r²SCAN+rVV10": 2.54, "PBEsol": 2.15, "LDA": 2.12, "HSE06": 3.68, "dielectric-dependent hybrid": 3.56}, "dielectric-dependent_hybrid's_share_of_exact_exchange": 0.157, "space_group": {"r²SCAN+rVV10": "P-42m", "PBEsol": "P-42m", "LDA": "P-42m"}, "a_b_c_A": {"r²SCAN+rVV10": [3.801, 3.801, 9.701], "PBEsol": [3.796, 3.796, 9.721], "LDA": [3.768, 3.768, 9.634]}, "angles_deg": {"r²SCAN+rVV10": [90.0, 90.0, 90.0], "PBEsol": [90.0, 90.0, 90.0], "LDA": [90.0, 90.0, 90.0]}, "volume_per_formula_unit_A3": {"r²SCAN+rVV10": 35.05, "PBEsol": 35.02, "LDA": 34.2}, "mean_polar_shift_of_Ti_along_a_b_c_A": {"r²SCAN+rVV10": [0.0, 0.0, 0.0], "PBEsol": [0.0, 0.0, 0.0], "LDA": [0.0, 0.0, 0.0]}, "as_a_film": {"normal_along_a_b_c": [0.93, 0.0, 0.36], "mean_stress_in_the_plane_GPa": {"r²SCAN+rVV10": 0.0, "PBEsol": 0.0, "LDA": 0.0}, "energy_over_the_stress-free_cell_meV_per_formula_unit": {"r²SCAN+rVV10": 0.0, "PBEsol": 0.0, "LDA": 0.0}}, "what_explains_them_in_r²SCAN+rVV10": {"by_element": {"Ti": {"mean_bond_A": 1.949, "shortest_bond_A": 1.898, "coordination": 5.9, "largest_shift_A": 0.08, "mean_PBEsol_born_charge_along_a_b_c_e": [6.49, 6.49, 5.56]}, "Zr": {"mean_bond_A": 2.06, "shortest_bond_A": 2.036, "coordination": 5.9, "largest_shift_A": 0.0, "mean_PBEsol_born_charge_along_a_b_c_e": [5.91, 5.91, 5.82]}, "O": {"largest_shift_A": 0.12, "mean_PBEsol_born_charge_along_a_b_c_e": [-3.21, -3.21, -2.8]}}, "framework's_bonds": {"ideal": 48, "lost": 0, "new": 0}, "valence_edge": {"over_the_mean_potential_at_the_oxygen_cores_eV": 122.28, "elements'_shares": {"O": 0.97}}, "conduction_edge": {"over_the_mean_potential_at_the_oxygen_cores_eV": 124.82, "elements'_shares": {"Ti": 0.97}}}, "changes": {"from": "anatase TiO₂ with 1 Zr for Ti in 8 formula units, stress-free", "1000 over the mean static permittivity": {"r²SCAN+rVV10": 0.0, "PBEsol": 0.0, "LDA": 0.0, "methods_agree_on_the_sign": "too close to tell"}, "the gap, in eV": {"r²SCAN+rVV10": 0.0, "PBEsol": 0.0, "LDA": 0.0, "HSE06": 0.0, "dielectric-dependent hybrid": 0.0, "methods_agree_on_the_sign": "too close to tell"}}, "r²SCAN+rVV10_structure": {"cell_A": [[3.801, 3.801, 0.0], [3.801, -3.801, 0.0], [0.0, 0.0, -9.701]], "fractional_positions": {"Ti": "0.0000 0.5000 0.5000; 0.2473 0.2528 0.2424; 0.0000 0.0000 0.0000; 0.2472 0.7472 0.7576; 0.7528 0.2528 0.7576; 0.7528 0.7473 0.2424; 0.5000 0.5000 0.0000", "Zr": "0.5000 0.0000 0.5000", "O": "0.0001 0.5001 0.2858; 0.0000 0.5000 0.7142; 0.0000 0.0000 0.7966; 0.5001 0.0001 0.2814; 0.2490 0.2511 0.0396; 0.2405 0.2594 0.4478; 0.5000 0.0000 0.7186; 0.0000 0.0000 0.2034; 0.2405 0.7405 0.5522; 0.2490 0.7490 0.9604; 0.5000 0.5000 0.7966; 0.7594 0.2594 0.5522; 0.7511 0.7490 0.0396; 0.7594 0.7405 0.4478; 0.7511 0.2511 0.9604; 0.5000 0.5000 0.2034"}}, "run_times": ["a search with the learned potential PET-MAD, 2 runs (24 atoms): 70 to 84 s each on 16 vCPUs (AMD EPYC).", "PBEsol relaxation in VASP, 4 runs (24 atoms): 118 to 190 s each on 16 vCPUs (AMD EPYC, Intel Xeon).", "PBEsol forces on displaced atoms in VASP, 5 runs (24 atoms): 749 to 1,193 s each on 16 vCPUs (AMD EPYC, Intel Xeon).", "r²SCAN+rVV10 relaxation in VASP, 2 runs (24 atoms): 534 to 711 s each on 16 vCPUs (AMD EPYC, Intel Xeon).", "PBEsol permittivity and Born charges by perturbation theory in VASP, 3 runs (24 atoms): 568 to 752 s each on 16 vCPUs (AMD EPYC).", "r²SCAN+rVV10 forces on displaced atoms in VASP, 5 runs (24 atoms): 705 to 889 s each on 16 vCPUs (AMD EPYC).", "r²SCAN+rVV10 relaxation under constant forces in VASP, 2 runs (24 atoms): 817 to 1,040 s each on 16 vCPUs (AMD EPYC).", "r²SCAN+rVV10 levels on a fine mesh in VASP (24 atoms): 357 s on 16 vCPUs (Intel Xeon).", "PBEsol relaxation under constant forces in VASP, 2 runs (24 atoms): 187 to 271 s each on 16 vCPUs (AMD EPYC).", "PBEsol levels on a fine mesh in VASP, 3 runs (24 atoms): 269 to 350 s each on 16 vCPUs (AMD EPYC).", "LDA relaxation in VASP, 2 runs (24 atoms): 184 to 312 s each on 16 vCPUs (AMD EPYC).", "LDA forces on displaced atoms in VASP, 2 runs (24 atoms): 413 to 647 s each on 16 vCPUs (AMD EPYC).", "LDA permittivity and Born charges by perturbation theory in VASP (24 atoms): 702 s on 16 vCPUs (AMD EPYC).", "LDA relaxation under constant forces in VASP, 2 runs (24 atoms): 134 to 174 s each on 16 vCPUs (AMD EPYC).", "LDA levels on a fine mesh in VASP (24 atoms): 336 s on 16 vCPUs (AMD EPYC).", "HSE06 single point in VASP, 2 runs (24 atoms): 807 to 811 s each on 32 vCPUs (AMD EPYC).", "dielectric-dependent hybrid single point in VASP (24 atoms): 537 s on 32 vCPUs (AMD EPYC)."]}